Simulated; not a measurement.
{"formula": "Sc2CAs", "space_group": "P6_3/mmc", "property": "Bader charges", "method": {"name": "r²SCAN, with Bader's analysis of the density", "program": "our DFT code", "known_error": "In our tests on over 100 crystals, our DFT code's and VASP's mean charges of an element differed by 0.01 e in the median, and by about 0.3 e at most, in perchlorates, where our DFT code's match a calculation with all the electrons."}, "notes": ["A Bader charge is not an oxidation state: in a salt it's usually smaller, and in an alloy it also counts how the atoms share the space.", "Our own script averages the atoms' charges, and gives any maximum of the density on a bond between two like atoms of a non-metal or metalloid to those atoms.", "Electrons between the atoms, as in an electride, count as an atom's unless the density has a maximum there."], "structure": {"cell": {"a": 3.385, "c": 13.127}, "sites": [["Sc", "4f", "1/3", "2/3", 0.5935], ["C", "2a", 0, 0, 0], ["As", "2c", "1/3", "2/3", 0.25]], "relaxed_in": "r²SCAN", "starting_structure": "a calculated one from the Alexandria database"}, "values": {"mean_charges_e": {"Sc": 1.7, "C": -2.18, "As": -1.22}, "mean_basin_volumes_Å3": {"Sc": 10.2, "C": 17.9, "As": 26.9}}, "ground_state": {"method": "r²SCAN", "program": "our DFT code", "energy_above_hull_meV_per_atom": 122, "magnetic_order": "none"}, "run_times": {"this_property": ["Our DFT code, r²SCAN single point with Bader charges (8 atoms, 900 k-points): 19 s on 4 vCPUs (Intel Xeon)."]}}